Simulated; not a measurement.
{"formula": "FeTiSbO6", "space_group": "P4_2nm", "property": "piezoelectric response", "method": {"name": "r²SCAN+U (U = 2.5 eV on Fe and 1.4 eV on Ti), from the Berry phases and stresses of strained cells, the Born charges and the vibrations at Γ, at 0 K, with those charges from Berry phases, and with the electronic permittivity in HSE06, in its magnetic order and averaged over that order's domains", "program": "dft", "known_error": "In our tests of r²SCAN on three crystals like wurtzite, d₃₃ was 2 to 20% from the measured one, and a soft crystal's coefficients, or those whose electrons' and atoms' parts largely cancel, can be much further off; none of those tests was on a magnet."}, "notes": ["Perturbation theory here doesn't take r²SCAN with spin, so the electronic permittivity, on which k² and g rest in part, is HSE06's. In our tests HSE06's electronic permittivity was 5% below the measured one in MnO, and 7 to 25% below PBEsol+U's in four oxides.", "The coefficients are the independent ones of one structural domain, in Voigt's notation, with x along a and y in the plane of a and b. e is for a held strain, and d for a free crystal. Both change sign in the inverted crystal.", "The values leave out spin–orbit coupling.", "The remaining notes are on the crystal's structure and ground state.", "In our tests on oxides, the gap in r²SCAN with a U missed measured ones by 0.5 eV on average, and was about as often too wide as too narrow.", "r²SCAN+U can choose the wrong magnetic order, or give one to a crystal that really has none."], "caution": "Some of these results are doubtful; see the notes after them.", "values": {"largest_longitudinal_e_C_per_m2": 0.38, "largest_longitudinal_d_pC_per_N": 1.3, "largest_shear_d_pC_per_N": 2.5, "size_of_hydrostatic_d_pC_per_N": 1.6, "largest_longitudinal_g_mV_m_per_N": 5.5, "largest_thickness_coupling_k2_percent": 0.2, "largest_shear_thickness_coupling_k2_percent": 0.3, "largest_clamped_film_e31f_C_per_m2": 0.39, "largest_harvesting_figure_GPa": 0.72, "e_C_per_m2": {"e15": -0.27, "e31": -0.41, "e33": -0.06}, "d_pC_per_N": {"d15": -2.5, "d31": -1.1, "d33": 0.6}, "elastic_constants_GPa": {"C11": 275, "C12": 179, "C13": 154, "C33": 445, "C44": 111, "C66": 211}}, "structure": {"cell": {"a": 4.633, "c": 9.134}, "sites": [["Fe", "2a", 0, 0, 0], ["Ti", "2a", 0, 0, 0.3304], ["Sb", "2a", 0, 0, 0.6666], ["O", "4c", 0.1919, 0.1919, 0.4989], ["O", "4c", 0.1963, 0.1963, 0.171], ["O", "4c", 0.1983, 0.1983, 0.8299]], "relaxed_in": "r²SCAN+U (U = 2.5 eV on Fe and 1.4 eV on Ti)", "starting_structure": "a calculated one from the Materials Project"}, "ground_state": {"method": "r²SCAN+U", "program": "dft", "energy_above_hull_meV_per_atom": 6, "magnetic_order": "antiferromagnetic"}, "notes_on_the_results": {"notes": ["The longitudinal e is largest in size along any direction 53° from c, at −0.38 C/m². Of that, −0.03 comes from the electrons with the atoms held, and −0.35 from the atoms' shifts.", "A plate's most nearly longitudinal thickness vibration has a coupling k² of up to 0.2%, with the plate's normal along (x, y, z) = (0.85, 0.00, 0.52). Along it, the static permittivity with the cell held is 25.9, and the stiffness against stretching is 327 GPa. A shear thickness vibration's k² is up to 0.3%, with the normal along any direction normal to c. Its motion is along (x, y, z) = (0.00, 0.00, 1.00) if the normal lies along x, with an e of 0.27 C/m² in size and a stiffness at zero field of 111 GPa. The static permittivity along that normal is 26.8.", "In a film that its substrate holds in the plane, the transverse coefficient e₃₁,f, which is the charge on its faces for a stretch in the plane, is up to 0.39 C/m² in size, with the film's normal along (x, y, z) = (0.19, 0.19, 0.96). With that normal, e₃₁,f is −0.39 C/m² for a stretch along (x, y, z) = (0.71, −0.71, 0.00), against −0.25 for one across that. Of the −0.39, −0.03 comes from the electrons with the atoms held, and −0.36 from the atoms' shifts, to which the vibration at 357 cm⁻¹ (71% Ti, 17% O and 12% Fe, by kinetic energy) gives −0.53. The harvesting figure e₃₁,f²/ε is up to 0.72 GPa, with the normal along (x, y, z) = (0.17, 0.17, 0.97), where the film's relative permittivity is 23.9.", "In size, the largest longitudinal d is 1.3 pC/N, along any direction 58° from c. The largest voltage coefficient g of a plate with electrodes on its faces, which is d over the free crystal's permittivity, both along its normal, is 5.5 mV m/N, along any direction 57° from c. The largest shear coefficient of any cut is 2.5 pC/N in size, with the field along any direction normal to c, and the shear in a plane that contains the field. The hydrostatic coefficient, which is the polarisation that an equal pressure on all sides gives, is 1.6 pC/N in size. For a field along the polar axis, in whichever sense gives the larger result, the least of the three principal strain coefficients is −0.6 pC/N. That is no further from zero than its error of 0.8 pC/N, so its sign isn't settled.", "For comparison, the crystal was relaxed again and calculated wholly in PBEsol, with a U of 3.5 eV on Fe. Its volume there is the same. Its gap on the k-mesh is then 1.52 eV. That gives a largest longitudinal e of 0.65 C/m² and d of 2.4 pC/N. That relaxation, and any run in PBEsol with phonons or Berry phases, count in this record's times, but not in its values."]}, "run_times": {"this_property": ["r²SCAN+U finite-difference Γ-point phonons with their ground state (36 atoms, 32 k-points, spin-polarised): 32 min on 16 vCPUs (AMD EPYC).", "r²SCAN+U single point with Berry-phase polarisation, 64 runs (36 atoms, spin-polarised): from 33 s (54 k-points) to 1.9 min (112 k-points) on 16 vCPUs (AMD EPYC), summing to 93 min.", "HSE06 single point (36 atoms, 12 k-points, spin-polarised): 83 s on 16 vCPUs (AMD EPYC).", "HSE06 DFPT permittivity and Born charges with their ground state (36 atoms, 12 k-points, further k-points of its own for the field's response, spin-polarised): 7.2 min on 32 vCPUs (AMD EPYC).", "PBEsol+U single point (36 atoms, 24 k-points, spin-polarised): 29 s on 4 vCPUs (AMD EPYC).", "PBEsol+U single point (36 atoms, 96 k-points, spin-polarised): 32 s on 16 vCPUs (AMD EPYC).", "PBEsol+U relaxation (36 atoms, 24 k-points, spin-polarised, 6 steps): 17 s on 16 vCPUs (AMD EPYC).", "PBEsol+U single point with band energies, 2 runs (36 atoms, 96 k-points, spin-polarised): 17 s (bands at 5 k-points) and 63 s (bands at 68 k-points) on 16 vCPUs (AMD EPYC).", "PBEsol+U DFPT Γ-point phonons, permittivity and Born charges with their ground state (36 atoms, 32 k-points, further k-points of its own for the field's response, spin-polarised): 4.8 min on 16 vCPUs (AMD EPYC).", "PBEsol+U single point with Berry-phase polarisation, 9 runs (36 atoms, 112 k-points, spin-polarised): 29 to 56 s each on 16 vCPUs (AMD EPYC), summing to 6.2 min.", "Together these used 41 vCPU-hours."]}}